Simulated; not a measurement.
{"formula": "Na2CuBr4", "space_group": "C2/m", "property": "magnetic ground state among collinear orders", "method": {"name": "r²SCAN+U+rVV10 (U = 3 eV on Cu)", "program": "dft", "known_error": "It can choose the wrong order, or give one to a crystal that really has none, and on three antiferromagnets of divalent Cu in our tests, r²SCAN with a U made the strongest coupling 1.3 to 1.9 times the measured one. Its competing phases and elements may have used any of our builds. Put on one zero, their energies agreed within 0.13 meV per atom in nine of ten, but about one magnetic run in fifty ended in another state."}, "notes": ["The moments are spins alone, and a site's is that within a sphere whose radius is about 0.4 of its atom's shortest bond.", "A label such as Br1 counts that element's sites, in the structure's order.", "In our tests on five chlorides and bromides, the gap in r²SCAN with a U was up to 1.5 eV too narrow."], "caution": "Some of these results are doubtful; see the notes after them.", "structure": {"cell": {"a": 8.275, "b": 11.277, "c": 4.065, "beta": 90.61}, "sites": [["Na", "4e", 0.25, 0.25, 0], ["Cu", "2c", 0, 0, 0.5], ["Br", "4h", 0, 0.2211, 0.5], ["Br", "4i", 0.2289, 0, 0.8826]], "relaxed_in": "r²SCAN+U+rVV10 (U = 3 eV on Cu)", "starting_structure": "a calculated one, made by putting other elements into a structure from the Materials Project or the Crystallography Open Database and relaxing it with the learned potential PET-OMat"}, "values": {"magnetic_order": "antiferromagnetic", "kind_of_order_is_decided_in_this_method": true, "net_moment_μB_per_formula_unit": 0.0, "site_moments_μB": {"Cu": [0.5, -0.5], "Br1": [0.09, -0.09], "Br2": [0.08, -0.08]}, "list_of_orders": [{"order": "the ground state's order (spins opposed in none of the Cu–Cu pairs at 4.07 Å and all at 6.99 Å)", "energy_meV_per_magnetic_atom": -2.5}, {"order": "spins opposed in all of the Cu–Cu pairs at 4.07 Å and none at 6.99 Å", "energy_meV_per_magnetic_atom": -2.4}, {"order": "spins opposed in none of the Cu–Cu pairs at 4.07 Å and half at 6.99 Å", "energy_meV_per_magnetic_atom": -1.9}, {"order": "spins opposed in all of the Cu–Cu pairs at 4.07 Å and all at 6.99 Å", "energy_meV_per_magnetic_atom": -1.2}, {"order": "parallel spins", "energy_meV_per_magnetic_atom": 0}]}, "ground_state": {"method": "r²SCAN+U+rVV10", "program": "dft", "energy_above_hull_meV_per_atom": 40}, "notes_on_the_results": {"notes": ["By their coarse meshes of k-points, the list's energies can be several meV off.", "Spins are parallel out to 4.07 Å, and opposed in all of the Cu–Cu pairs at 6.99 Å and in all at 8.07 Å. The spins form alternating (010) layers, 5.6 Å apart.", "This is the lowest state found from seven collinear starts. The list's distances and energies, per Cu, are from rougher runs with fewer k-points, on the structure relaxed from parallel spins. With the full k-points, and relaxed only where that promised a gain, this state lies 2.6 meV per Cu below parallel spins. Relaxing this order promised next to no gain, so its structure is the one to which the parallel start relaxed. The list leaves out further states, from −1.1 up.", "The electrons with a U may settle in several states, and this is the lowest that a search found in this cell."]}}